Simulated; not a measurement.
{"formula": "KCoZnH6", "space_group": "P312", "property": "orbital make-up of the electronic states", "method": {"name": "r²SCAN, with Löwdin's projections of the states", "program": "our DFT code", "known_error": "In our tests on 61 crystals, our DFT code and VASP agreed within 0.05 eV on a centre and 1 point on a share nine times in ten, but another choice of orbitals often changes a share by 10 to 60% of itself, and typically moves a centre by 0.1 eV, or by 0.3 for an early metal's d and 0.7 for a metal's p."}, "notes": ["Our DFT code projects the states on free atoms' orbitals, made orthogonal by Löwdin's method, and our own script averages over energy, so counts and shares are approximate.", "A shell's centre is the mean energy of the middle 80% of its filled states, over all its element's atoms, and its marks are the means around their 10% and 90% points. Its count includes its share of the bonds, so a formally empty shell has one too.", "In our tests against measurement (in arXiv:1505.05245 and arXiv:2007.11150), r²SCAN put the d states of Zn and Cd 1.6 to 3.2 eV too high.", "Energies are from the valence-band top, and states are counted down to −12 eV, or −17 for K 3p and Zn 3d. A shell may have gaps between its marks, so its centre is a mean and needn't be a level. Weight in a distant band can pull a mark far out, and the centre too.", "The shares of the highest filled and the lowest empty state are means over any states that are degenerate with them. Those within 0.3 eV can differ, since a flatter band nearby can outweigh that state.", "The rest of the states lies in shells that aren't named, such as most elements' outer s, or in no orbital, as between the atoms. Most metals' empty p shells aren't projected on, so their neighbours' counts and shares take in part of that weight.", "The remaining notes are on the crystal's structure and ground state.", "The gap in r²SCAN is typically 20 to 30% too narrow, by our tests."], "structure": {"cell": {"a": 4.441, "c": 5.615}, "sites": [["K", "1a", 0, 0, 0], ["Co", "1d", "1/3", "2/3", 0.5], ["Zn", "1f", "2/3", "1/3", 0.5], ["H", "6l", 0.0515, 0.4004, 0.3339]], "relaxed_in": "r²SCAN", "starting_structure": "a calculated one from the Alexandria database"}, "values": {"filled_shells": {"K 3p": {"electrons_per_atom": 6.0, "centre_eV": -13.46, "lower_mark_eV": -13.5, "upper_mark_eV": -13.4}, "Co 3d": {"electrons_per_atom": 8.0, "centre_eV": -0.9, "lower_mark_eV": -3.5, "upper_mark_eV": -0.1}, "Zn 3d": {"electrons_per_atom": 10.0, "centre_eV": -6.08, "lower_mark_eV": -6.5, "upper_mark_eV": -5.0}, "H 1s": {"electrons_per_atom": 1.4, "centre_eV": -3.44, "lower_mark_eV": -6.8, "upper_mark_eV": -1.3}}, "shares_within_0.3_eV_of_the_valence_band_top_percent": {"Co 3d": 88, "H 1s": 9, "Zn 3d": 1, "the rest": 2}, "shares_within_0.3_eV_of_the_conduction_band_bottom_percent": {"Co 3d": 43, "H 1s": 27, "the rest": 30}, "shares_of_the_highest_filled_state_percent": {"Co 3d": 48, "H 1s": 47, "Zn 3d": 3, "the rest": 2}, "shares_of_the_lowest_empty_state_percent": {"Co 3d": 44, "H 1s": 28, "the rest": 27}}, "ground_state": {"method": "r²SCAN", "program": "our DFT code", "energy_above_hull_meV_per_atom": 0, "magnetic_order": "none"}, "notes_on_the_results": {"notes": ["The highest energy at which K 3p holds most of the states is −13.35 eV, and the next band begins 5.00 eV above that."]}, "run_times": {"this_property": ["Our DFT code, r²SCAN single point with density of states (9 atoms, 245 k-points, 2,250-point k-mesh for the density of states): 9 s on 16 vCPUs (AMD EPYC)."]}}